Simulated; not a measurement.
{"formula": "HfZrO4", "space_group": "P2_1", "property": "a calculation that gave no result", "of": {"calculation": "a search for hops corrected by DFT", "settings": {"ion": "O", "by": "vacancy", "directions": 3}}, "method": {"name": "a search for hops corrected by DFT, for the crystal as relaxed in r²SCAN", "program": "UPET 0.3.1, and the DFT code"}, "notes": ["The remaining notes are on the crystal's structure and ground state.", "The gap in r²SCAN is typically 20 to 30% too narrow, by our tests."], "structure": {"cell": {"a": 5.051, "b": 5.078, "c": 5.267, "beta": 90.03}, "sites": [["Hf", "2a", 0.2324, 0, 0.032], ["Zr", "2a", 0.2341, 0.5011, 0.4687], ["O", "2a", 0.0367, 0.2498, 0.7327], ["O", "2a", 0.0386, 0.7501, 0.7709], ["O", "2a", 0.428, 0.1387, 0.3662], ["O", "2a", 0.4338, 0.6433, 0.133]], "relaxed_in": "r²SCAN", "starting_structure": "an ordered model of a disordered alloy, made by putting other elements into a structure from the Materials Project or the Crystallography Open Database and relaxing it with the learned potential PET-OMat"}, "ground_state": {"method": "r²SCAN", "program": "dft", "energy_above_hull_meV_per_atom": 19, "magnetic_order": "none"}, "notes_on_the_results": {"notes": ["No barrier is given for O by vacancies in all three directions, since one candidate hop's saddle wasn't reached or wasn't sought, and the learned potential's rough energy halfway along it leaves open that this hop gives a lower path. The search ran in the learned potential PET-MAD, in a supercell of 48 atoms that repeats every 8.9 Å, with the crystal's lattice held. The vacancy is made by removing O²⁻, against a uniform background charge. As the potential relaxes it in this supercell, without DFT, the vacancy is lowest at O4. It is 0.07 eV higher at O3, 0.28 eV higher at O1 and 0.34 eV higher at O2. In r²SCAN, O4 is the lowest, and O3 is 0.06 eV higher, O1 is 0.18 eV higher and O2 is 0.29 eV higher. Energies are counted from the vacancy's lowest form, and the potential's values, in the same supercell, are in brackets. Those come from structures that the potential relaxed and DFT didn't. The vacancy's hops calculated in r²SCAN are one from O4 to O3, of 2.80 Å along ⟨021⟩, with its saddle at 0.64 eV (0.72); one from O4 to O1, of 2.54 Å, at 0.64 eV (0.89); one from O3 to O2, of 2.53 Å, at 0.73 eV (0.90); one from O4 to O3, of 2.72 Å, at 0.73 eV (0.79); one from O4 to O3, of 2.73 Å, at 0.75 eV (0.85); one from O4 to O1, of 2.82 Å, at 0.86 eV (0.98); one from O3 to O2, of 2.85 Å, at 0.87 eV (0.93); one from O4 to O4, of 2.98 Å, at 0.89 eV (0.98); one from O1 to O2, of 2.55 Å in the bc plane, at 0.91 eV (1.00); one from O1 to O2, of 2.68 Å in the ac plane, at 1.01 eV (1.20). The potential's own energies, on structures that it relaxed and DFT didn't, give 0.93 eV in this supercell. Taken as they stand, DFT's give a path in all three directions at 0.86 eV. That figure fails a check, so it may be far off, and doesn't count as a value. The potential's own figures are also in doubt, since the top of a hop that may decide the barrier changes from 0.79 to 0.62 eV between supercells of 48 and 288 atoms. Within one search, any second potential only recalculates the energies, with no atom moved, and its figures aren't given here."]}, "run_times": {"this_calculation": ["The learned potential PET-MAD, relaxations and nudged elastic bands for a vacancy's hops (47 atoms, at least 14 paths, minima and saddles relaxed again with 287 atoms): 25 min on 16 vCPUs (Intel Xeon).", "The learned potential PET-MAD, finite-difference Hessian to precondition DFT's steps, 14 runs (47 atoms): 32 to 45 s each on 4 vCPUs (AMD EPYC), summing to 9.5 min.", "r²SCAN single point, 29 runs (47 atoms, 1 k-point, charged cell): 8 to 17 s each on 4 vCPUs, summing to 6.1 min.", "Together these used 7.6 vCPU-hours."]}}